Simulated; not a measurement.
{"formula": "Sc6IrO12", "space_group": "R-3", "property": "infrared spectrum", "method": {"name": "r²SCAN, from the harmonic vibrations at Γ and the Born charges, with those charges from Berry phases, and with the electronic permittivity in HSE06", "program": "dft", "known_error": "In our tests of r²SCAN on 200 measured infrared and Raman lines of 41 crystals, half of the frequencies were within 1.6% and nine in ten within 7%, soft ones worst, but no intensity was compared with a measurement; none of those tests was on a magnet."}, "notes": ["In our tests HSE06's electronic permittivity was 5% below the measured one in MnO, and 7 to 25% below PBEsol+U's in four oxides.", "By symmetry, the optical modes are 9Ag + 9Eg, seen in Raman spectra alone; and 9Au + 9Eu, seen in infrared spectra alone.", "The magnetic order has less symmetry than the atoms, and the modes are averaged over its domains, so any splitting that it causes is left out.", "The lines are at their harmonic, transverse frequencies. Stability away from Γ wasn't calculated. Intensities are areas, averaged over directions and for a mole of the formula as it's written. A relative one has the largest as 100, and is null where symmetry forbids the line. Brackets give the direction of the field that is absorbed. Only the main shares of the kinetic energy are given. A line with no motion named may still stretch bonds.", "The values leave out spin–orbit coupling.", "The remaining notes are on the crystal's structure and ground state.", "With spin–orbit coupling a gap in r²SCAN is usually too narrow, so it needn't be nearer the real one than the gap without.", "The magnetic orders were compared without spin–orbit coupling, which is strong on Ir, and can change which is lowest.", "r²SCAN can choose the wrong magnetic order, or give one to a crystal that really has none."], "caution": "The crystal's structure or ground state is in some doubt; see the notes after the results.", "structure": {"cell": {"a": 9.237, "c": 8.721}, "sites": [["Sc", "18f", 0.0343, 0.2498, 0.64], ["Ir", "3a", 0, 0, 0], ["O", "18f", 0.0271, 0.188, 0.8815], ["O", "18f", 0.0252, 0.2177, 0.3953]], "relaxed_in": "r²SCAN", "starting_structure": "a calculated one from the Alexandria database"}, "values": {"infrared_active_lines": 18, "strongest_line_cm-1": 463, "its_intensity_km_per_mol": 5732, "total_intensity_km_per_mol": 25494, "highest_polar_longitudinal_frequency_cm-1": 770, "lines": [{"frequency_cm-1": 144, "symmetry": "Eu (⊥ c)", "relative_intensity": 16, "raman_active": false, "kinetic_energy": "Sc 45%, O 28%, Ir 27%"}, {"frequency_cm-1": 147, "symmetry": "Eg", "relative_intensity": null, "raman_active": true, "kinetic_energy": "Sc 69%, O 31%"}, {"frequency_cm-1": 165, "symmetry": "Au (∥ c)", "relative_intensity": 3, "raman_active": false, "kinetic_energy": "Sc 77%"}, {"frequency_cm-1": 169, "symmetry": "Ag", "relative_intensity": null, "raman_active": true, "kinetic_energy": "O 61%, Sc 39%"}, {"frequency_cm-1": 196, "symmetry": "Au (∥ c)", "relative_intensity": 0, "raman_active": false, "kinetic_energy": "Ir 44%, Sc 36%, O 20%"}, {"frequency_cm-1": 214, "symmetry": "Eu (⊥ c)", "relative_intensity": 36, "raman_active": false, "kinetic_energy": "Sc 53%, O 37%"}, {"frequency_cm-1": 216, "symmetry": "Eg", "relative_intensity": null, "raman_active": true, "kinetic_energy": "Sc 70%, O 30%"}, {"frequency_cm-1": 221, "symmetry": "Ag", "relative_intensity": null, "raman_active": true, "kinetic_energy": "Sc 90%"}, {"frequency_cm-1": 257, "symmetry": "Eg", "relative_intensity": null, "raman_active": true, "kinetic_energy": "O 56%, Sc 44%"}, {"frequency_cm-1": 259, "symmetry": "Ag", "relative_intensity": null, "raman_active": true, "kinetic_energy": "Sc 75%, O 25%"}, {"frequency_cm-1": 275, "symmetry": "Au (∥ c)", "relative_intensity": 17, "raman_active": false, "kinetic_energy": "O 75%, Sc 25%"}, {"frequency_cm-1": 275, "symmetry": "Eu (⊥ c)", "relative_intensity": 14, "raman_active": false, "kinetic_energy": "Sc 46%, O 39%"}, {"frequency_cm-1": 311, "symmetry": "Eu (⊥ c)", "relative_intensity": 24, "raman_active": false, "kinetic_energy": "Sc 52%, O 46%", "motion": "stretches Sc–O"}, {"frequency_cm-1": 335, "symmetry": "Au (∥ c)", "relative_intensity": 37, "raman_active": false, "kinetic_energy": "Sc 56%, O 41%"}, {"frequency_cm-1": 341, "symmetry": "Ag", "relative_intensity": null, "raman_active": true, "kinetic_energy": "Sc 71%, O 29%"}, {"frequency_cm-1": 349, "symmetry": "Eg", "relative_intensity": null, "raman_active": true, "kinetic_energy": "O 86%", "motion": "stretches Sc–O"}, {"frequency_cm-1": 365, "symmetry": "Au (∥ c)", "relative_intensity": 57, "raman_active": false, "kinetic_energy": "O 79%, Sc 20%", "motion": "stretches Sc–O"}, {"frequency_cm-1": 367, "symmetry": "Ag", "relative_intensity": null, "raman_active": true, "kinetic_energy": "O 88%"}, {"frequency_cm-1": 377, "symmetry": "Eu (⊥ c)", "relative_intensity": 50, "raman_active": false, "kinetic_energy": "O 88%", "motion": "stretches Sc–O"}, {"frequency_cm-1": 379, "symmetry": "Eg", "relative_intensity": null, "raman_active": true, "kinetic_energy": "O 62%, Sc 38%", "motion": "stretches Sc–O"}, {"frequency_cm-1": 406, "symmetry": "Eu (⊥ c)", "relative_intensity": 30, "raman_active": false, "kinetic_energy": "O 62%, Sc 28%"}, {"frequency_cm-1": 419, "symmetry": "Eg", "relative_intensity": null, "raman_active": true, "kinetic_energy": "O 69%, Sc 31%", "motion": "stretches Sc–O"}, {"frequency_cm-1": 426, "symmetry": "Au (∥ c)", "relative_intensity": 3, "raman_active": false, "kinetic_energy": "O 76%, Sc 22%"}, {"frequency_cm-1": 428, "symmetry": "Au (∥ c)", "relative_intensity": 4, "raman_active": false, "kinetic_energy": "O 76%, Sc 21%", "motion": "stretches Sc–O"}, {"frequency_cm-1": 433, "symmetry": "Ag", "relative_intensity": null, "raman_active": true, "kinetic_energy": "O 97%", "motion": "stretches Sc–O"}, {"frequency_cm-1": 452, "symmetry": "Eg", "relative_intensity": null, "raman_active": true, "kinetic_energy": "O 71%, Sc 29%"}, {"frequency_cm-1": 463, "symmetry": "Eu (⊥ c)", "relative_intensity": 100, "raman_active": false, "kinetic_energy": "O 81%, Sc 18%", "motion": "stretches Sc–O"}, {"frequency_cm-1": 493, "symmetry": "Ag", "relative_intensity": null, "raman_active": true, "kinetic_energy": "O 95%", "motion": "stretches Sc–O"}, {"frequency_cm-1": 536, "symmetry": "Au (∥ c)", "relative_intensity": 5, "raman_active": false, "kinetic_energy": "O 98%", "motion": "stretches Sc–O"}, {"frequency_cm-1": 567, "symmetry": "Ag", "relative_intensity": null, "raman_active": true, "kinetic_energy": "O 96%", "motion": "stretches Sc–O"}, {"frequency_cm-1": 587, "symmetry": "Eu (⊥ c)", "relative_intensity": 5, "raman_active": false, "kinetic_energy": "O 95%", "motion": "stretches Sc–O"}, {"frequency_cm-1": 603, "symmetry": "Eg", "relative_intensity": null, "raman_active": true, "kinetic_energy": "O 99%"}, {"frequency_cm-1": 629, "symmetry": "Eu (⊥ c)", "relative_intensity": 31, "raman_active": false, "kinetic_energy": "O 94%"}, {"frequency_cm-1": 637, "symmetry": "Au (∥ c)", "relative_intensity": 13, "raman_active": false, "kinetic_energy": "O 96%"}, {"frequency_cm-1": 693, "symmetry": "Eg", "relative_intensity": null, "raman_active": true, "kinetic_energy": "O 96%", "motion": "stretches Sc–O"}, {"frequency_cm-1": 757, "symmetry": "Ag", "relative_intensity": null, "raman_active": true, "kinetic_energy": "O 99%", "motion": "stretches Ir–O and Sc–O"}]}, "ground_state": {"method": "r²SCAN", "program": "dft", "energy_above_hull_meV_per_atom": 4, "magnetic_order": "antiferromagnetic"}, "notes_on_the_results": {"notes": ["The Born charges, as means over directions and each element's atoms, are 4.13 for Sc, 7.29 for Ir and −2.67 for O.", "The remaining notes are on the crystal's structure and ground state.", "The ground state's band edges weren't searched for again with spin–orbit coupling, so its gap with that may be too wide.", "Without a U, the gap in r²SCAN of a compound with moments on an open d shell can be several times too narrow."]}, "run_times": {"this_property": ["r²SCAN finite-difference Γ-point phonons with their ground state (38 atoms, 60 k-points, spin-polarised): 2.1 h on 16 vCPUs (AMD EPYC).", "r²SCAN single point with Berry-phase polarisation, 58 runs (38 atoms, 108 k-points, spin-polarised): 6.4 to 12 min each on 16 vCPUs, summing to 7.7 h.", "HSE06 single point (38 atoms, 24 k-points, spin-polarised): 13 min on 16 vCPUs (AMD EPYC).", "HSE06 DFPT permittivity and Born charges with their ground state (38 atoms, 24 k-points, spin-polarised): 93 min on 32 vCPUs (AMD EPYC).", "Together these used 209 vCPU-hours."]}}